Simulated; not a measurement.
{"formula": "Mg5In", "space_group": "P-62m", "property": "plasma frequency and Fermi velocity", "method": {"name": "r²SCAN", "program": "The DFT code and BoltzTraP2 26.3.1", "known_error": "In our tests on 28 metals, its plasma frequencies missed the measured ones by 13% in the median and were mostly too high, most of all in the magnets Fe and FeSn, at 1.7 and 2.6 times the measured."}, "notes": ["BoltzTraP2 interpolated the bands from 793 irreducible k-points. The sums over the Fermi surface are at 300 K, without spin–orbit coupling. The plasma frequency is Drude's, unscreened. All electrons are taken to have one mean free path λ, which isn't calculated. Correlations that make electrons heavier are left out."], "structure": {"cell": {"a": 5.503, "c": 5.141}, "sites": [["Mg", "2c", "1/3", "2/3", 0], ["Mg", "3g", 0.3316, 0, 0.5], ["In", "1a", 0, 0, 0]], "relaxed_in": "r²SCAN", "starting_structure": "a calculated one from the Open Quantum Materials Database"}, "values": {"plasma_frequency_eV": 7.09, "rms_fermi_velocity_1e5_m_per_s": 9.67, "resistivity_times_mean_free_path_1e-16_ohm_m2": 10.3, "lowest_plasma_frequency_eV": 6.78, "highest_plasma_frequency_eV": 7.23, "resistivity_times_mean_free_path_along_best_axis_1e-16_ohm_m2": 10.2, "resistivity_times_mean_free_path_along_worst_axis_1e-16_ohm_m2": 10.5}, "ground_state": {"method": "r²SCAN", "program": "dft", "energy_above_hull_meV_per_atom": 17, "magnetic_order": "none"}, "notes_on_the_results": {"notes": ["The plasma frequency is 7.23 eV in the ab plane and 6.78 along c, with a root mean square of 7.09. On their own k-mesh, these sums have 0.46 states per eV and atom at the Fermi level.", "The resistivity times λ is 10.2 × 10⁻¹⁶ Ω m² in the ab plane and 10.5 along c, with a harmonic mean of 10.3."]}, "run_times": {"this_property": ["r²SCAN single point with band energies, 2 runs (6 atoms, 392 k-points): 24 s (bands at 60 k-points) and 27 s (bands at 133 k-points) on 4 vCPUs (Intel Xeon).", "r²SCAN single point with band energies, 5 runs (6 atoms, 392 k-points): from 6 s (bands at 330 k-points) to 23 s (bands at 793 k-points) on 16 vCPUs, summing to 74 s.", "BoltzTraP2, band interpolation and Boltzmann transport, 4 runs (6 atoms): from 12 s (5 bands, 133 irreducible k-points) to 19 s (7 bands, 330 irreducible k-points) on 4 vCPUs (AMD EPYC), summing to 60 s.", "Together these used 27 vCPU-minutes."]}}